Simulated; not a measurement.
{"formula": "CdP4", "space_group": "P2_1/c", "property": "relaxed structure and ground state", "method": {"name": "r²SCAN+D4", "program": "dft", "in_general": "The crystal is relaxed with density functional theory in a plane-wave PAW code, using r²SCAN+D4, with spin. That is r²SCAN, a meta-GGA functional, with the D4 correction for dispersion forces. DFT starts from a learned potential's guess (PET-MAD or PET-OMat) where that lies near the starting structure, and from the starting structure too where the guess goes far. A few collinear magnetic orders are tried wherever a moment survives, and the relaxation keeps the starting symmetry unless such an order lowers it. All this is at 0 K, for perfectly ordered crystals, without zero-point energy, spin–orbit coupling or a Hubbard U. D4 adds an attraction between pairs of atoms, whose strength goes by their elements, their numbers of neighbours and their estimated charges, and a term for triples. For many elements the pairs' strength can change abruptly with the number of neighbours, which put steps of up to 40 meV per atom in the energies of their measured crystals as we scaled the cells. Such steps turned up with Be, Na, Mg, K, Ca, Cr, Mn, Fe, Co, Ni, Rb, Sr, Tc, Ru, Pd, In, Sn, Cs, Ba, Eu, Re, Os, Tl and Pb, though seldom with some of them. Smaller ones, of up to about 7 meV per atom, also turned up with some of the other elements, most often Mo and W."}, "structure": {"cell": {"a": 5.257, "b": 5.149, "c": 7.629, "beta": 99.43}, "sites": [["Cd", "2a", 0, 0, 0], ["P", "4e", 0.2613, 0.2095, 0.7523], ["P", "4e", 0.3986, 0.6033, 0.0998]], "relaxed_in": "r²SCAN+D4", "starting_structure": "a measured one from the Crystallography Open Database", "before_relaxation": {"space_group": "P2_1/c", "cell": {"a": 5.27, "b": 5.19, "c": 7.66, "beta": 99.47}, "sites": [["Cd", "2a", 0, 0, 0], ["P", "4e", 0.259, 0.205, 0.75], ["P", "4e", 0.398, 0.603, 0.097]]}}, "values": {"volume_Å3_per_atom": 20.37, "density_g_per_cm3": 3.85, "formation_energy_eV_per_atom": -0.144, "band_gap_eV": 0.55, "least_direct_gap_eV": 0.73, "magnetic_order": "none"}, "measured": ["Measured at an unlisted temperature: a = 5.270 Å, b = 5.190 Å, c = 7.660 Å and β = 99.47° (Krebs et al., Zeitschrift für anorganische und allgemeine Chemie 285, 15, 1956; COD 1537549). The relaxed volume is 1.4% smaller. In the measured cell, the relaxed fractional coordinates put every atom within 0.04 Å of its measured place."], "notes_on_the_results": {"notes": ["Relaxed CdP₄: space group P2_1/c, 10 atoms in the primitive cell, 20.37 Å³ per atom, 3.85 g/cm³", "Neighbours: Cd has 6 P (2 at 2.64, 2 at 2.73 and 2 at 2.94 Å) [CdP₆ octahedron, uneven bonds, angles 87 to 93°]. P1 has 2 P at 2.18 Å (107° apart) and 2 Cd at 2.64 and 2.73 Å. P2 has 3 P (2 at 2.18 and 1 at 2.26 Å) and 1 Cd at 2.94 Å.", "Formation energy: −0.144 eV per atom, from hcp Cd (space group P6_3/mmc) and black P (space group Cmce; measured enthalpies usually start from red P or else from white P, which lies higher).", "Magnetism: no moments survive from a start with parallel spins.", "Band gap (r²SCAN+D4): 0.55 eV, indirect, from Γ to a point near k = (0.12, 0, −0.21). At their nearest, the two edges' k-points lie 0.20 Å⁻¹ apart. The least direct gap is 0.73 eV, at a point near k = (0.04, 0, −0.01). Here k is in the reciprocal axes of the conventional cell."]}, "run_times": {"this_calculation": ["r²SCAN+D4 single point, 3 runs (10 atoms): from 10 s (200 k-points) to 19 s (48 k-points, spin-polarised) on 4 vCPUs (AMD EPYC), summing to 40 s.", "r²SCAN+D4 relaxation (10 atoms, 90 k-points, 8 steps): 16 s on 16 vCPUs (AMD EPYC).", "r²SCAN+D4 single point with band energies (10 atoms, 120 k-points, bands at 199 k-points): 6 s on 16 vCPUs (AMD EPYC).", "r²SCAN+D4 single point with band energies, 3 runs (10 atoms, 120 k-points): from 8 s (bands at 20 k-points) to 11 s (bands at 10 k-points) on 4 vCPUs, summing to 29 s.", "Together these used 10 vCPU-minutes."]}}